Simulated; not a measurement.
{"what": "the Si 2p XPS line, atom by atom", "series": ["the Si 2p line in this stack, by the atom's bonds and depth, with typical atoms of the commonest and the most unlike bondings"], "stack": "amorphous SiO₂ on rutile SnO₂(101)", "model": "The clean cell has 270 atoms and is 12.4 × 11.1 Å in the plane. It repeats 13 Å of rutile SnO₂ and 13 Å of amorphous SiO₂, with no vacuum. The periodic stack has 13 Å of rutile SnO₂(101), at its own lattice, and 13 Å of amorphous SiO₂, with two abrupt interfaces and no hydrogen. The glass was melted and quenched between the crystal's faces, with springs to keep the crystal whole, on the learned potential NEP89, and then annealed on the learned potential PET-MAD, while a restraint kept the layers from polarising along the normal. This one was chosen from 8 that r²SCAN relaxed, by their energies, gaps, built-in fields and odd coordinations. r²SCAN aged it by keeping whichever of 210 local disturbances lowered it, and relaxed its atoms and its period. In r²SCAN its highest filled orbital is a tail state, mostly on one O atom. It is one model of many possible local structures. In HSE06 the clean stack has filled states on O up to 0.5 eV over the crystal's valence edge, which can take a hole from a defect.", "method": "XPS binding energies by ΔSCF in VASP 6.6.1, with plane waves to 420 eV and PAW potentials, in the screened hybrid HSE06, the meta-GGA r²SCAN and the GGA PBEsol, each self-consistent. A binding energy is the total energy with one core electron taken from one atom, less the ground state's, with the atoms held. The valence electrons relax about the hole. The hole is spherical and has no spin, and the other core electrons are frozen, so there are no multiplets, spin–orbit splittings, satellites or widths. The structures were relaxed beforehand in our DFT code's HSE06. The runs have the one k-point (¼, ¼, ¼). The electron leaves the cell, and the hole's periodic images are removed by this study's own solution of Komsa and Pasquarello's model, with the layers' calculated optical permittivities. That leaves a lone hole at its nearest interface, with the thick layer on each side going on for ever, and with any layer of under 8.5 Å between them as it is. No layer has free carriers. The PAW files are O, Si_GW and Sn_d. VASP's warning from BRMIX comes once, as a charged cell's run starts from neutral atoms' densities, and is harmless there. Where mixing didn't settle, a run went on by direct minimisation, and any error from FEXCP is that first try's.", "known_errors": "Against measurements, this study's HSE06 values (r²SCAN's at metals) were off on average by 0.32 eV (28.4%) in 55 shifts of atoms at interfaces or defects (with the right sign in 50 of the 51 of 0.3 eV or more), 0.33 eV (12.1%) in 16 shifts between layers (with the right sign in 16 of the 16 of 0.3 eV or more) and 0.42 eV (42% of a typical shift of 1 eV) in 38 lines counted from another element's or from a metal's Fermi level. Our marks are 25% with nine right signs in ten for each of the first two groups, and 0.5 eV for the third. By those, the first misses. Without GeO₂'s values, whose miss led us to change Ge's PAW file, the first group was 0.29 eV (26.6%) off, and the first misses. 49 more measured values have no calculated one. A measured peak's assignment to a bonding is itself often inferred, and some were measured on another shell, as Ga's and Ge's 3d. Of the shifts in the first two groups, Si's 36 were 0.20 eV (10.8%) off. As a test of the frozen core, HSE06's shifts between gas molecules were set against all-electron ΔSCF in PySCF: Si 2p was, on average over 5 shifts, 0.26 eV (12%) too large. In r²SCAN, a cell of twice the area moved six shifts in three clean stacks by up to 0.04 eV (4% of a shift of 1 eV), and a 4 × 4 mesh of k-points by up to 0.01. A shift between two layers includes this model's interface dipole. Its error can only be judged from the band offsets, which have the functional's own error too.", "conventions": "A shift is positive where the binding energy is higher, and counts from a layer's mean line in the clean stack: Si 2p from that of the amorphous SiO₂. A mean line is that of the layer's regular inner atoms, with their mean initial state and the mean screening of up to three of them. A shift's initial-state part is that of the core's Kohn–Sham level in the ground state, and its final-state part is the rest, which comes from how the hole is screened. Each binding energy is calculated as a difference from the same line in a gas, and put on an absolute scale by the measured Si 2p at 107.3 eV in SiH₄ (as given in Ozaki, arXiv:1607.05544, 2016). A shift uses no measured value. The valence edge of rutile SnO₂ is its bulk's, at the layer's middle in the clean stack, in each functional's own bands, and a crystal's includes spin–orbit coupling. Its distance from this cell's last filled level is our DFT code's, with r²SCAN's for PBEsol. A measurement from the Fermi level is higher by that level's height over the edge. An IAO charge is an atom's charge in our DFT code's intrinsic atomic orbitals, in HSE06, without the hole. Atoms keep their numbers in the clean stack. A depth counts from the plane that divides two layers, which an interface's own atoms can lie on either side of. Interface 1 is rutile SnO₂(101) under amorphous SiO₂. Interface 2 is rutile SnO₂(101) over amorphous SiO₂.", "mean_lines": [{"line": "Si 2p", "layer": "amorphous SiO₂", "inner_atoms": 25, "of_which_a_hole_counts_in_the_mean": 3, "shift_eV": "the zero", "Si 2p binding energy from the valence edge of rutile SnO₂, eV": {"HSE06": 99.75, "r²SCAN": 100.6, "PBEsol": 100.69}, "standard_deviation_of_their_initial_state_shifts_in_PBEsol_eV": 0.18, "slope_of_the_layer's_initial_state_shifts_along_z_in_PBEsol_eV_per_nm": 0.19, "part of the line that is screening by the other layers, in the continuum model, eV": -0.1}], "atoms_with_a_hole": [{"atom": "Si181", "place": "0.7 Å into the amorphous SiO₂ from interface 1", "bonds_angstrom": {"O236": 1.578, "O199": 1.595, "O258": 1.65, "O144": 1.683}, "iao_charge": 1.75, "Si 2p shift, eV": {"HSE06": -0.44, "r²SCAN": -0.47, "PBEsol": -0.51}, "parts_of_PBEsol's_shift_eV": {"initial_state": -0.01, "final_state": -0.5}}, {"atom": "Si162", "place": "1.3 Å into the amorphous SiO₂ from interface 1", "bonds_angstrom": {"O220": 1.614, "O269": 1.662, "O244": 1.673, "O227": 1.737, "O258": 1.959}, "iao_charge": 1.74, "Si 2p shift, eV": {"HSE06": 0.19, "r²SCAN": 0.16, "PBEsol": 0.07}, "parts_of_PBEsol's_shift_eV": {"initial_state": 0.58, "final_state": -0.51}}, {"atom": "Si179", "place": "5.5 Å into the amorphous SiO₂ from interface 1", "bonds_angstrom": {"O198": 1.599, "O234": 1.607, "O207": 1.625, "O219": 1.632}, "iao_charge": 1.86, "Si 2p shift, eV": {"HSE06": 0.09, "r²SCAN": 0.08, "PBEsol": 0.1}, "parts_of_PBEsol's_shift_eV": {"initial_state": 0.12, "final_state": -0.02}}, {"atom": "Si164", "place": "5.9 Å into the amorphous SiO₂ from interface 1", "bonds_angstrom": {"O136": 1.599, "O234": 1.602, "O215": 1.61, "O197": 1.635}, "iao_charge": 1.85, "Si 2p shift, eV": {"HSE06": 0.01, "r²SCAN": 0.01, "PBEsol": 0.02}, "parts_of_PBEsol's_shift_eV": {"initial_state": 0.02, "final_state": 0.0}}, {"atom": "Si176", "place": "5.2 Å into the amorphous SiO₂ from interface 2", "bonds_angstrom": {"O195": 1.597, "O139": 1.597, "O264": 1.603, "O243": 1.613}, "iao_charge": 1.87, "Si 2p shift, eV": {"HSE06": -0.1, "r²SCAN": -0.11, "PBEsol": -0.1}, "parts_of_PBEsol's_shift_eV": {"initial_state": -0.12, "final_state": 0.02}}], "agreement_of_the_functionals_on_those_shifts": {"margin": 0.1, "all methods": {"on_each_atom's_sign": {"agree": 1, "disagree": 0, "too_close_to_tell": 4}, "on_each_pair's_order": {"agree": 7, "disagree": 0, "too_close_to_tell": 3}}, "r²SCAN against HSE06": {"on_each_atom's_sign": {"agree": 2, "disagree": 0, "too_close_to_tell": 3}, "on_each_pair's_order": {"agree": 8, "disagree": 0, "too_close_to_tell": 2}, "mean_difference": -0.016, "mean_absolute_difference_as_percent_of_the_mean_size": 9.6, "mean_absolute_difference_in_changes_between_atoms_as_percent_of_their_mean_size": 5.5}, "PBEsol against HSE06": {"on_each_atom's_sign": {"agree": 1, "disagree": 0, "too_close_to_tell": 4}, "on_each_pair's_order": {"agree": 7, "disagree": 0, "too_close_to_tell": 3}, "mean_difference": -0.034, "mean_absolute_difference_as_percent_of_the_mean_size": 25.3, "mean_absolute_difference_in_changes_between_atoms_as_percent_of_their_mean_size": 23.4}}, "PBEsol's initial-state shifts of all the Si atoms, with no hole": [{"layer": "amorphous SiO₂", "bonded_to": "four O", "atoms": 39, "mean_eV": 0.03, "range_eV": [-0.47, 0.59]}, {"layer": "amorphous SiO₂", "bonded_to": "five O", "atoms": 1, "mean_eV": 0.58}], "median minutes for one hole on 32 CPUs, with each functional starting from the last one's orbitals": {"PBEsol": 7.5, "r²SCAN": 8.0, "HSE06": 53.0}, "run_times": ["single points of the ground state in VASP, in PBEsol, then r²SCAN, then HSE06 (270 atoms): 3,866 s on 32 vCPUs (AMD EPYC).", "single points with a core hole in VASP, in PBEsol, then r²SCAN, then HSE06, 5 runs (270 atoms): 3,026 to 4,512 s each on 32 vCPUs (AMD EPYC)."]}